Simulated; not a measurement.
{"material": "amorphous SiO₂/largely crystalline HfO₂ with an oxide layer of 75% Y and 25% Ti", "family": "dipole layers between amorphous silica and largely crystalline hafnia", "design": {"dopant": "Ti", "codopant": "Y", "share": 75}, "added_cations_1e14_per_cm2": {"Ti": 1.81, "Y": 5.44}, "method": "Learned potentials made this structure. NEP89 quenched the two films, and PET-MAD relaxed them, and then, with every mass set to 25 u, melted the middle of the stack at 5000 K, held it at 3200 K for 4.5 ps, cooled it to 1400 K in 9 ps and then to 100 K, and relaxed it. r²SCAN at 500 eV (PAW, Γ point, dipole correction) then relaxed it for up to 12 steps, towards 0.12 eV/Å. Atoms tagged 0 stayed where the potentials put them, and those tagged 2 moved as one body. The undoped stacks' and crystalline oxides' values were calculated beforehand in the DFT code, with the same PAW files. A threshold shift is the vacuum step of a blank, which is the same stack with a layer of HfO₂, less this stack's.", "check_against_measurements": "This method missed its check: for six elements, differences between mean shifts were 0.32 V off, where 0.25 was allowed and predicting no change gives 0.44. That supports a large change's direction, and not its size. The other quantities are unchecked. Measured with Ti alone, in other stacks: about +0.25 V for 1 nm of its oxide (Maeng et al., Applied Physics Letters 96, 082905, 2010). Measured with Y alone, in other stacks: −0.14 V for 0.1 nm of its oxide, and −0.22 V for 0.7 nm (Zheng et al., IEEE Transactions on Electron Devices, 2022).", "limits": "There is no silicon channel, gate metal or fixed charge, and the layer was put at the interface by hand. The potentials have no explicit long-range electrostatics. PET-MAD's energies favour large dipoles more than r²SCAN's do, so it probably exaggerates differences between layers. The slab's free faces can set its gap. The melt's height is fixed by an assumed volume for each oxide, which the added thickness mostly repeats.", "note": "This is one small glass. Its step scatters from glass to glass by 0.6 to 1.2 V, depending on the layer, so only the mean of many is a prediction. A state's shares are as the DFT code divides it among the atoms, and another division would give other shares.", "zero_of_the_shifts": "The blank only adds HfO₂ to HfO₂, which should shift nothing, yet its vacuum step lies 0.26 ± 0.05 V from that of the stack with no layer, for an unknown cause. So the zero of these shifts is unsure by about that much, and those from the blank were mostly more negative than the measured ones. This layer's mean shift is negative from the blank and positive from the stack with no layer, so the calculation doesn't show which way it moves a threshold.", "threshold_shift_of_all_cells_V": {"mean": -0.217, "standard_error": 0.07, "cells": 128, "mean_from_the_stack_with_no_layer": 0.047}, "r2SCAN": {"vacuum_step_hafnia_less_silica_eV": -1.89, "slab_gap_eV": 3.303, "highest_filled_state_shares": {"O": 0.94, "Si": 0.01, "Hf": 0.03, "Ti": 0.0, "Y": 0.02}, "lowest_empty_state_shares": {"O": 0.21, "Si": 0.0, "Hf": 0.02, "Ti": 0.74, "Y": 0.03}, "threshold_shift_V": 0.37, "largest_force_left_eV_per_angstrom": 0.831, "dopants": {"Ti": {"effective_coordination_number": 4.23, "oxygen_bond_angstrom": 1.866, "share_of_its_oxygens_on_Si": 0.11, "share_of_its_oxygens_on_Hf": 0.44}, "Y": {"effective_coordination_number": 4.96, "oxygen_bond_angstrom": 2.248, "share_of_its_oxygens_on_Si": 0.26, "share_of_its_oxygens_on_Hf": 0.52}}, "Si_O_Si_bridges": 45, "oxygens_on_one_Si": 6, "O_O_bonds": 0}, "structure_from_the_learned_potentials": {"cell_angstrom": [10.5, 10.5, 29.0], "elements": "O Si O Si O O O Si O O Si Si O O Si Si O Si O Si O O O O O O Si O O Si Si O Si O O O O O O O O O Si O Si Si Si Si O O O O O O O O Si Si O O O O Si Si O O Si O O O O Si O O Hf O Hf O O O O O O O Hf Hf O Hf O O O O O O O O O O O Hf O Hf O O O Hf Hf O Hf O Hf O O O O Hf O O O O O Hf Hf Hf O Hf O Hf O O O O O Hf Hf O Hf Hf Hf O Hf O Hf O O Ti O O Y Y O O Y O O O Ti Y O Y O Y O O O", "tags": "100110101110011100010110001110011100100000011001011110001000101100111110121121111111111222122111222222212111222122212121222111112221211222211122111111111111111111111", "positions_angstrom": [[6.476, 1.785, 12.019], [8.084, 5.656, 6.545], [2.458, 1.23, 7.741], [0.736, 2.291, 13.224], [4.086, 5.986, 9.879], [4.621, 7.228, 5.45], [2.541, 3.04, 9.749], [8.967, 0.831, 7.129], [4.089, 8.113, 12.753], [5.783, 8.344, 10.596], [2.442, 1.826, 10.809], [7.81, 8.662, 6.746], [7.625, 8.585, 8.379], [8.226, 6.739, 10.609], [4.455, 5.229, 11.292], [6.629, 9.243, 9.533], [8.011, 5.58, 8.173], [2.859, 3.557, 5.712], [8.404, 7.239, 6.218], [7.356, 6.285, 11.922], [5.014, 1.647, 7.187], [6.832, 7.517, 12.843], [9.877, 3.233, 12.958], [6.356, 9.006, 6.114], [0.539, 3.223, 7.909], [4.599, 8.04, 7.913], [5.242, 2.216, 11.028], [9.553, 4.631, 10.538], [6.04, 5.535, 11.476], [5.016, 5.669, 5.864], [3.93, 6.607, 8.339], [7.44, 10.276, 10.529], [1.249, 7.389, 9.187], [3.492, 5.47, 12.588], [9.648, 1.973, 6.18], [4.716, 5.544, 7.442], [1.424, 0.772, 10.16], [10.43, 6.488, 8.897], [6.643, 5.344, 5.78], [5.637, 10.237, 8.703], [2.336, 6.854, 8.097], [2.965, 3.714, 7.323], [6.07, 1.26, 8.334], [4.566, 3.612, 11.333], [5.544, 8.438, 12.253], [10.417, 3.417, 6.39], [4.815, 8.59, 6.384], [9.985, 9.995, 12.645], [9.85, 0.458, 8.423], [10.081, 9.817, 11.026], [0.399, 0.714, 13.219], [1.748, 2.591, 12.02], [1.722, 7.24, 10.676], [3.967, 4.629, 5.117], [7.546, 1.38, 7.687], [0.984, 8.976, 8.989], [7.138, 0.285, 12.052], [3.644, 0.997, 6.599], [3.87, 9.921, 6.169], [9.304, 4.615, 6.16], [3.929, 1.212, 11.101], [1.226, 3.705, 5.408], [9.053, 5.846, 9.48], [9.835, 4.715, 12.167], [8.76, 9.914, 6.341], [3.258, 1.998, 5.352], [0.276, 10.268, 9.605], [8.468, 0.049, 12.931], [5.911, 2.263, 9.565], [8.338, 5.239, 12.812], [10.473, 8.687, 13.492], [2.073, 2.758, 8.275], [6.579, 7.648, 18.216], [3.231, 9.165, 22.061], [8.601, 3.878, 18.265], [8.483, 7.773, 20.074], [1.478, 8.051, 22.347], [1.977, 3.782, 16.581], [1.519, 7.816, 20.164], [4.377, 6.142, 16.006], [5.047, 5.229, 20.138], [8.455, 5.24, 19.805], [5.034, 2.529, 20.232], [3.282, 2.403, 18.31], [3.191, 1.077, 19.799], [3.25, 6.376, 19.81], [5.024, 0.018, 19.891], [10.229, 0.138, 23.45], [8.478, 4.236, 23.876], [4.976, 4.235, 23.883], [10.341, 7.667, 18.147], [8.48, 1.43, 23.825], [1.481, 9.49, 23.874], [4.917, 7.805, 20.166], [3.33, 4.935, 18.396], [1.486, 5.305, 20.041], [10.228, 9.166, 22.06], [8.477, 9.488, 23.876], [4.978, 6.678, 23.826], [3.23, 5.385, 23.452], [10.226, 1.388, 21.865], [3.231, 0.135, 23.452], [1.476, 6.68, 23.819], [8.416, 2.545, 20.073], [1.474, 1.431, 23.822], [10.147, 1.136, 19.677], [10.256, 6.387, 19.729], [10.31, 4.998, 18.199], [6.729, 0.136, 23.452], [3.231, 3.916, 22.061], [8.477, 2.8, 22.35], [10.18, 10.178, 18.077], [6.725, 3.917, 22.062], [3.23, 1.389, 21.87], [4.979, 9.487, 23.879], [1.499, 3.856, 18.524], [6.723, 6.639, 21.87], [1.405, 0.032, 19.936], [6.726, 9.167, 22.06], [4.715, 8.846, 16.318], [10.228, 6.638, 21.866], [8.477, 8.051, 22.35], [6.727, 5.385, 23.454], [1.42, 9.073, 18.472], [3.22, 7.651, 18.14], [8.495, 8.904, 18.278], [6.708, 10.218, 17.921], [4.964, 9.058, 18.442], [1.481, 4.238, 23.876], [3.23, 6.639, 21.868], [4.982, 1.43, 23.828], [6.6, 2.4, 18.03], [8.48, 6.677, 23.82], [4.962, 3.786, 18.675], [6.721, 6.359, 19.779], [10.23, 3.914, 22.061], [4.978, 8.049, 22.351], [1.48, 2.8, 22.348], [10.23, 5.386, 23.449], [8.421, 10.472, 19.83], [6.773, 1.128, 19.689], [3.184, 10.271, 18.151], [4.978, 2.799, 22.352], [6.727, 1.391, 21.868], [7.619, 2.23, 15.023], [3.347, 7.65, 16.214], [5.959, 9.931, 12.756], [6.573, 5.002, 18.08], [0.003, 7.782, 15.551], [6.204, 1.149, 16.133], [1.608, 2.627, 14.508], [6.368, 4.773, 14.696], [6.681, 6.376, 16.243], [1.478, 2.533, 20.188], [8.431, 8.051, 16.359], [1.666, 8.884, 16.384], [7.882, 3.935, 14.625], [3.026, 4.677, 14.84], [0.478, 5.611, 12.78], [2.483, 1.635, 16.296], [10.22, 2.489, 18.167], [2.06, 7.213, 12.669], [4.392, 2.076, 15.707], [8.47, 4.651, 16.234], [2.029, 6.696, 15.008]]}, "structure_after_r2SCAN": {"cell_angstrom": [10.5, 10.5, 29.0], "elements": "O Si O Si O O O Si O O Si Si O O Si Si O Si O Si O O O O O O Si O O Si Si O Si O O O O O O O O O Si O Si Si Si Si O O O O O O O O Si Si O O O O Si Si O O Si O O O O Si O O Hf O Hf O O O O O O O Hf Hf O Hf O O O O O O O O O O O Hf O Hf O O O Hf Hf O Hf O Hf O O O O Hf O O O O O Hf Hf Hf O Hf O Hf O O O O O Hf Hf O Hf Hf Hf O Hf O Hf O O Ti O O Y Y O O Y O O O Ti Y O Y O Y O O O", "tags": "100110101110011100010110001110011100100000011001011110001000101100111110121121111111111222122111222222212111222122212121222111112221211222211122111111111111111111111", "positions_angstrom": [[6.446, 1.814, 12.028], [8.084, 5.656, 6.545], [2.458, 1.23, 7.741], [0.63, 2.247, 13.174], [4.134, 6.001, 9.848], [4.621, 7.228, 5.45], [2.43, 3.028, 9.794], [8.967, 0.831, 7.129], [4.078, 8.284, 12.838], [5.786, 8.355, 10.6], [2.429, 1.809, 10.869], [7.81, 8.662, 6.746], [7.625, 8.585, 8.379], [8.273, 6.878, 10.528], [4.546, 5.246, 11.215], [6.635, 9.259, 9.521], [8.011, 5.58, 8.173], [2.859, 3.557, 5.712], [8.404, 7.239, 6.218], [7.386, 6.396, 11.792], [5.014, 1.647, 7.187], [6.818, 7.544, 12.825], [9.913, 3.199, 12.592], [6.356, 9.006, 6.114], [0.539, 3.223, 7.909], [4.599, 8.04, 7.913], [5.238, 2.231, 10.99], [9.434, 4.608, 10.372], [6.14, 5.53, 11.364], [5.016, 5.669, 5.864], [3.93, 6.607, 8.339], [7.415, 10.32, 10.497], [1.248, 7.402, 9.155], [3.678, 5.632, 12.53], [9.648, 1.973, 6.18], [4.716, 5.544, 7.442], [1.385, 0.756, 10.235], [10.43, 6.488, 8.897], [6.643, 5.344, 5.78], [5.637, 10.237, 8.703], [2.336, 6.854, 8.097], [2.965, 3.714, 7.323], [6.07, 1.26, 8.334], [4.579, 3.638, 11.293], [5.521, 8.515, 12.242], [10.417, 3.417, 6.39], [4.815, 8.59, 6.384], [9.949, 9.958, 12.495], [9.85, 0.458, 8.423], [9.95, 9.745, 10.889], [0.383, 0.679, 12.918], [1.957, 2.484, 12.247], [1.848, 7.289, 10.594], [3.967, 4.629, 5.117], [7.546, 1.38, 7.687], [0.984, 8.976, 8.989], [7.147, 0.331, 12.01], [3.644, 0.997, 6.599], [3.87, 9.921, 6.169], [9.304, 4.615, 6.16], [3.951, 1.208, 11.012], [1.226, 3.705, 5.408], [9.033, 5.892, 9.422], [9.88, 4.681, 11.948], [8.76, 9.914, 6.341], [3.258, 1.998, 5.352], [0.267, 10.266, 9.584], [8.455, 0.027, 12.893], [5.95, 2.287, 9.551], [8.407, 5.349, 12.628], [10.502, 8.645, 13.273], [2.073, 2.758, 8.275], [6.805, 8.582, 17.624], [3.522, 10.178, 21.452], [8.962, 4.892, 17.746], [8.745, 8.776, 19.482], [1.77, 9.064, 21.738], [2.247, 4.513, 15.898], [1.856, 8.797, 19.581], [4.918, 7.316, 15.62], [5.314, 6.217, 19.526], [8.838, 6.253, 19.259], [5.316, 3.518, 19.665], [3.601, 3.4, 17.74], [3.469, 2.091, 19.223], [3.576, 7.347, 19.16], [5.285, 0.998, 19.278], [10.521, 1.151, 22.841], [8.769, 5.248, 23.267], [5.268, 5.248, 23.274], [10.665, 8.667, 17.668], [8.772, 2.442, 23.216], [1.773, 10.502, 23.264], [5.212, 8.783, 19.59], [3.67, 5.927, 17.643], [1.828, 6.275, 19.364], [10.52, 10.178, 21.451], [8.769, 10.5, 23.267], [5.27, 7.691, 23.217], [3.522, 6.398, 22.843], [10.517, 2.401, 21.256], [3.522, 1.147, 22.843], [1.767, 7.692, 23.21], [8.659, 3.555, 19.449], [1.766, 2.444, 23.213], [10.448, 2.116, 19.092], [10.605, 7.354, 19.164], [10.639, 6.061, 17.495], [7.021, 1.149, 22.843], [3.523, 4.928, 21.452], [8.769, 3.813, 21.741], [10.488, 11.158, 17.54], [7.016, 4.929, 21.453], [3.522, 2.401, 21.261], [5.271, 10.499, 23.27], [1.819, 4.809, 17.828], [7.015, 7.652, 21.261], [1.698, 1.021, 19.388], [7.018, 10.18, 21.451], [4.939, 10.106, 15.748], [10.52, 7.65, 21.256], [8.769, 9.064, 21.74], [7.019, 6.397, 22.845], [1.73, 10.058, 17.913], [3.572, 8.664, 17.538], [8.788, 9.904, 17.722], [7.022, 11.134, 17.392], [5.25, 10.013, 17.865], [1.773, 5.25, 23.266], [3.522, 7.651, 21.259], [5.274, 2.442, 23.219], [6.685, 3.281, 17.418], [8.772, 7.689, 23.211], [5.281, 4.741, 18.093], [7.024, 7.333, 19.19], [10.521, 4.926, 21.452], [5.27, 9.061, 21.742], [1.772, 3.812, 21.739], [10.521, 6.398, 22.84], [8.717, 11.489, 19.268], [7.038, 2.112, 19.088], [3.417, 11.294, 17.567], [5.269, 3.811, 21.743], [7.019, 2.403, 21.259], [7.716, 2.841, 14.605], [3.659, 8.67, 15.542], [5.979, 9.981, 12.734], [6.963, 5.925, 17.595], [0.34, 8.176, 15.42], [6.216, 1.828, 15.577], [0.977, 2.435, 14.672], [6.337, 5.351, 14.594], [7.093, 7.334, 15.7], [1.788, 3.539, 19.575], [8.755, 8.83, 15.94], [1.94, 9.681, 15.848], [7.894, 4.547, 14.384], [4.004, 5.369, 14.79], [0.504, 5.631, 12.478], [2.676, 2.324, 15.826], [10.534, 3.516, 17.635], [2.014, 7.22, 12.594], [4.524, 2.99, 15.053], [8.718, 5.461, 15.723], [2.42, 7.316, 14.872]]}, "run_times": ["melt and quench of 2 cells with the learned potential PET-MAD, 64 runs (165 atoms): 2,120 to 9,281 s each on 4 vCPUs (AMD EPYC, Intel Xeon).", "r²SCAN relaxation, 128 runs (165 atoms): 113 to 1,138 s each on 16 vCPUs (AMD EPYC, Intel Xeon).", "HSE06 single point, 4 runs (165 atoms): 720 to 931 s each on 16 vCPUs (Intel Xeon)."]}